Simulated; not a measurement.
{"series": "CH4* → CH3* + H* on δ-Ni₂Si(100)", "what_changes": "the layer that covers the face", "about": "These values are gathered from the members' own records, and the series may have further members that aren't given here. A pair of members is compared in the methods that have both. The methods disagree on it if two put it in opposite orders, each by more than any stated margin, and it's otherwise too close to tell if one is within that margin. Signs are counted likewise. A percentage is null where the mean size is within the margin. Agreement between methods doesn't show that they're right.", "quantities": [{"quantity": "the top above the free molecule, in eV", "methods_and_checks": ["Plane-wave PAW DFT. rev-vdW-DF2 made the structures and vibrations, from starts that learned potentials proposed, and r²SCAN+rVV10, optB88-vdW and RPBE are single points on those structures. optB88-vdW is close kin to rev-vdW-DF2, so their agreement shows little. RPBE has no dispersion, so it binds large fragments too weakly, to the slab and to each other. A star marks what is adsorbed. Energies are electronic, with no zero-point energy unless they say so. PET-MAD ran with D3 dispersion. A covered cell keeps its whole layer, and no barrier to getting through that is counted. Against 15 barriers of small molecules on Ru, Rh, Ir and NiAl, derived from measurements (three are those of functionals that match molecular beams, one of them RPBE), the mean absolute error was 0.41 eV (46% of the mean size) in rev-vdW-DF2, 0.50 (55%) in r²SCAN+rVV10, 0.35 (39%) in optB88-vdW and 0.16 (18%) in RPBE. On average rev-vdW-DF2 put the 7 from the gas 0.56 eV (77%) too low, the 5 splittings on the surface 0.29 eV (31%) too low and the 3 recombinations 0.28 eV (22%) too high. In rev-vdW-DF2, 29 differences between them of over 0.2 eV (0.87 on average) were 58% off, and 86% had the right sign. So rev-vdW-DF2 missed our pass mark (0.2 eV and 25%, with differences under 50% off and 85% right in sign). RPBE met it. Trends between faces are barely tested. No measured case had a halogen, a precursor or a large ligand, or was on Mo or a silicide. That check is of clean faces. Among spectators only two values were checked, water's binding among O on Ru and CO's barrier to burning among O on Rh (with 0.44 of a layer, against the measured 0.5), and the mean absolute error was 0.18 eV (20% of the mean size) in rev-vdW-DF2, 0.33 (37%) in r²SCAN+rVV10, 0.18 (21%) in optB88-vdW and 0.27 (30%) in RPBE. These are too few for a pass."], "members": [{"member": "none", "rev-vdW-DF2": 0.58, "r²SCAN+rVV10": 0.5, "optB88-vdW": 0.65, "RPBE": 1.0}, {"member": "CH3*, 8 in the cell, or 7.6 a nm²", "note": "Its own record lists doubts. ", "rev-vdW-DF2": 1.75, "r²SCAN+rVV10": 1.64, "optB88-vdW": 1.79, "RPBE": 2.7}], "agreement": {"margin": 0.05, "all methods but RPBE": {"on_each_member's_sign": {"agree": 2, "disagree": 0}, "on_each_pair's_order": {"agree": 1, "disagree": 0}}, "all methods": {"on_each_member's_sign": {"agree": 2, "disagree": 0}, "on_each_pair's_order": {"agree": 1, "disagree": 0}}, "r²SCAN+rVV10 against rev-vdW-DF2": {"on_each_member's_sign": {"agree": 2, "disagree": 0}, "on_each_pair's_order": {"agree": 1, "disagree": 0}, "mean_difference": -0.095, "mean_absolute_difference_as_percent_of_the_mean_size": 8.2, "mean_absolute_difference_in_changes_between_members_as_percent_of_their_mean_size": 2.6}, "optB88-vdW against rev-vdW-DF2": {"on_each_member's_sign": {"agree": 2, "disagree": 0}, "on_each_pair's_order": {"agree": 1, "disagree": 0}, "mean_difference": 0.055, "mean_absolute_difference_as_percent_of_the_mean_size": 4.7, "mean_absolute_difference_in_changes_between_members_as_percent_of_their_mean_size": 2.6}, "RPBE against rev-vdW-DF2": {"on_each_member's_sign": {"agree": 2, "disagree": 0}, "on_each_pair's_order": {"agree": 1, "disagree": 0}, "mean_difference": 0.685, "mean_absolute_difference_as_percent_of_the_mean_size": 58.8, "mean_absolute_difference_in_changes_between_members_as_percent_of_their_mean_size": 45.3}}}]}